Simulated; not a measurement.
{"formula": "MnRh2As", "space_group": "Immm", "property": "plasma frequency and Fermi velocity", "method": {"name": "r²SCAN", "program": "The DFT code and BoltzTraP2 26.3.1", "known_error": "In our tests on 28 metals, its plasma frequencies missed the measured ones by 13% in the median and were mostly too high, most of all in the magnets Fe and FeSn, at 1.7 and 2.6 times the measured."}, "notes": ["BoltzTraP2 interpolated the bands from 593 irreducible k-points. The sums over the Fermi surface are at 300 K, without spin–orbit coupling. The plasma frequency is Drude's, unscreened. All electrons are taken to have one mean free path λ, which isn't calculated. Correlations that make electrons heavier are left out.", "These are the figures of the magnetic order that is given, and can change much with that order.", "The remaining notes are on the crystal's structure and ground state.", "r²SCAN can give a metal moments that are too large, or that the real one lacks, and can choose the wrong order."], "values": {"plasma_frequency_eV": 4.77, "rms_fermi_velocity_1e5_m_per_s": 6.2, "resistivity_times_mean_free_path_1e-16_ohm_m2": 14.4, "lowest_plasma_frequency_eV": 3.64, "highest_plasma_frequency_eV": 6.17, "resistivity_times_mean_free_path_along_best_axis_1e-16_ohm_m2": 9.09, "resistivity_times_mean_free_path_along_worst_axis_1e-16_ohm_m2": 20.7, "spin_polarisation_of_current_percent": 30}, "structure": {"cell": {"a": 3.825, "b": 4.206, "c": 7.025}, "sites": [["Mn", "2a", 0, 0, 0], ["Rh", "4j", 0.5, 0, 0.273], ["As", "2c", 0.5, 0.5, 0]], "relaxed_in": "r²SCAN", "starting_structure": "a calculated one from the Alexandria database"}, "ground_state": {"method": "r²SCAN", "program": "dft", "energy_above_hull_meV_per_atom": 105, "magnetic_order": "ferromagnetic"}, "notes_on_the_results": {"notes": ["The plasma frequency is 6.17 eV along c, 4.13 along a and 3.64 along b, with a root mean square of 4.77.", "The resistivity times λ is 9.09 × 10⁻¹⁶ Ω m² along c, 20.1 along b and 20.7 along a, with a harmonic mean of 14.4.", "The mean plasma frequency is 3.85 eV for the majority spin and 2.83 eV for the minority spin, which add in squares. In these sums the two spins have 0.22 and 0.10 states per eV and atom, with root-mean-square velocities of 5.97 and 6.71 × 10⁵ m/s. With one relaxation time, the current's spin polarisation is 30%, in favour of the majority spin."]}, "run_times": {"this_property": ["r²SCAN single point with band energies, 3 runs (4 atoms, 3,888 k-points, spin-polarised): from 18 s (bands at 231 k-points) to 29 s (bands at 593 k-points) on 16 vCPUs (Intel Xeon), summing to 70 s.", "BoltzTraP2, band interpolation and Boltzmann transport, 2 runs (4 atoms, 8 bands): 12 s (231 irreducible k-points) and 13 s (593 irreducible k-points) on 4 vCPUs (AMD EPYC).", "Together these used 20 vCPU-minutes."]}}